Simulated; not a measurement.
{"formula": "Li3TiV2O6", "space_group": "P-1", "property": "orbital make-up of the electronic states", "method": {"name": "r²SCAN+U (U = 1.4 eV on Ti and 1 eV on V), with Löwdin's projections of the states", "program": "our DFT code", "known_error": "In our tests on eleven compounds of Cr to Ni, VASP's U, which acts on other orbitals than our DFT code's, gave the d states 1 to 9 points more of the valence edge, in one made the lowest empty state another band's, and moved the d states' centre up by up to 0.4 eV and the anion's p down by up to 0.6 in the five where those were compared, while another choice of orbitals often changes a share by 10 to 60% of itself."}, "notes": ["Our DFT code projects the states on free atoms' orbitals, made orthogonal by Löwdin's method, and our own script averages over energy, so counts and shares are approximate.", "A shell's centre is the mean energy of the middle 80% of its filled states, over all its element's atoms, and its marks are the means around their 10% and 90% points. Its count includes its share of the bonds, so a formally empty shell has one too.", "What a shell has below the lowest energy that is counted, as in the 2s bands of N, O and F, is left out, so its count can be short.", "Energies are from the valence-band top, and states are counted down to −12 eV. A shell may have gaps between its marks, so its centre is a mean and needn't be a level. Weight in a distant band can pull a mark far out, and the centre too.", "The U lowers the filled states of the shell that it acts on and raises the empty ones, so these figures depend on its size.", "The shares of the highest filled and the lowest empty state are means over any states that are degenerate with them. Those within 0.3 eV can differ, since a flatter band nearby can outweigh that state.", "The rest of the states lies in shells that aren't named, such as most elements' outer s, or in no orbital, as between the atoms. Most metals' empty p shells aren't projected on, so their neighbours' counts and shares take in part of that weight.", "The remaining notes are on the crystal's structure and ground state.", "The crystal's structure is within 0.1 Å of space group C2/m.", "In our tests on oxides, the gap in r²SCAN with a U missed measured ones by 0.5 eV on average, and was about as often too wide as too narrow.", "r²SCAN+U can choose the wrong magnetic order, or give one to a crystal that really has none.", "With a U, an order of the d orbitals can distort a crystal far more than it really does."], "caution": "The crystal's structure or ground state is in some doubt; see the notes after the results.", "values": {"filled_shells": {"Ti 3d": {"electrons_per_atom": 2.0, "centre_eV": -5.96, "lower_mark_eV": -7.1, "upper_mark_eV": -2.8}, "V 3d": {"electrons_per_atom": 3.4, "centre_eV": -2.18, "lower_mark_eV": -6.1, "upper_mark_eV": -0.2}, "O 2p": {"electrons_per_atom": 5.1, "centre_eV": -5.03, "lower_mark_eV": -6.7, "upper_mark_eV": -3.5}}, "shares_within_0.3_eV_of_the_valence_band_top_percent": {"V 3d": 75, "O 2p": 17, "Ti 3d": 6, "the rest": 2}, "shares_within_0.3_eV_of_the_conduction_band_bottom_percent": {"Ti 3d": 74, "O 2p": 14, "V 3d": 10, "the rest": 3}, "shares_of_the_highest_filled_state_percent": {"V 3d": 75, "O 2p": 19, "Ti 3d": 5, "the rest": 1}, "shares_of_the_lowest_empty_state_percent": {"Ti 3d": 78, "O 2p": 11, "V 3d": 7, "the rest": 4}}, "structure": {"cell": {"a": 2.943, "b": 5.972, "c": 6.548, "alpha": 75.39, "beta": 77.04, "gamma": 89.36}, "sites": [["Li", "1a", 0, 0, 0], ["Li", "2i", 0.3283, 0.6672, 0.3393], ["Ti", "1c", 0, 0.5, 0], ["V", "2i", 0.3409, 0.1552, 0.344], ["O", "2i", 0.1451, 0.5889, 0.6838], ["O", "2i", 0.1638, 0.0813, 0.6691], ["O", "2i", 0.4986, 0.2729, 0.0055]], "relaxed_in": "r²SCAN+U (U = 1.4 eV on Ti and 1 eV on V)", "starting_structure": "a calculated one from the Materials Project"}, "ground_state": {"method": "r²SCAN+U", "program": "our DFT code", "energy_above_hull_meV_per_atom": 11, "magnetic_order": "antiferromagnetic"}, "notes_on_the_results": {"notes": ["The remaining notes are on the crystal's structure and ground state.", "The crystal's relaxation began in space group Cm with 12 atoms in the primitive cell, and didn't keep that symmetry.", "Against the structure on which the magnetic orders were first compared, the lowest one's relaxation strains the crystal by up to 2.9% and shifts atoms by up to 0.11 Å.", "The electrons with a U may settle in several states, and this is the lowest that a search found in this cell."]}, "run_times": {"this_property": ["Our DFT code, r²SCAN+U single point with density of states (24 atoms, 5×5×5 k-mesh, 900-point k-mesh for the density of states, spin-polarised): 5.5 min on 16 vCPUs (Intel Xeon)."]}}